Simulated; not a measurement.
{"formula": "C14H20N2O3", "space_group": "C2", "property": "band gap", "method": {"name": "HSE06, without phonons or spin–orbit coupling, but for the values that name the coupling", "program": "dft", "known_error": "In our tests on crystals of molecules or rare-gas atoms, HSE06's gap was 2 to 4.6 eV narrower than our G₀W₀'s and 3.8 narrower than one measured band gap, though 0.3 above one edge of absorption."}, "notes": ["Coordinates of k are in the reciprocal axes of the conventional cell."], "values": {"band_gap_eV": 4.85, "gap_type": "indirect", "valence_top_at": "zone-boundary point k = (1, 0, −0.5)", "conduction_bottom_at": "zone-boundary point k = (0.5, 0.5, −0.5)", "least_direct_gap_eV": 4.9, "least_direct_gap_at": "zone-boundary point k = (1, 0, −0.5)", "band_gap_with_spin_orbit_eV": 4.85}, "structure": {"cell": {"a": 14.151, "b": 5.055, "c": 18.111, "beta": 105.34}, "sites": [["C", "4c", 0.0743, 0, 0.1235], ["C", "4c", 0.089, 0.428, 0.7129], ["C", "4c", 0.0951, 0.4377, 0.7906], ["C", "4c", 0.089, 0.9405, 0.2648], ["C", "4c", 0.1071, 0.8824, 0.4075], ["C", "4c", 0.1227, 0.8452, 0.1962], ["C", "4c", 0.1213, 0.9455, 0.0597], ["C", "4c", 0.1334, 0.78, 0.3364], ["C", "4c", 0.1347, 0.6216, 0.6795], ["C", "4c", 0.1338, 0.7903, 0.5505], ["C", "4c", 0.146, 0.6409, 0.8357], ["C", "4c", 0.1413, 0.6899, 0.4737], ["C", "4c", 0.1871, 0.8241, 0.7249], ["C", "4c", 0.192, 0.8326, 0.8025], ["H", "4c", -0.0034, 0.9469, 0.1035], ["H", "4c", 0.009, 0.9296, 0.2518], ["H", "4c", 0.0279, 0.913, 0.3958], ["H", "4c", 0.0501, 0.2684, 0.6776], ["H", "4c", 0.0613, 0.284, 0.8163], ["H", "4c", 0.0775, 0.2126, 0.1354], ["H", "4c", 0.1023, 0.5012, 0.4607], ["H", "4c", 0.1091, 0.1496, 0.2753], ["H", "4c", 0.1092, 0.5739, 0.3261], ["H", "4c", 0.1057, 0.6346, 0.1864], ["H", "4c", 0.1235, 0.4059, 0.581], ["H", "4c", 0.1412, 0.0759, 0.4234], ["H", "4c", 0.1271, 0.3492, 0.0375], ["H", "4c", 0.1497, 0.65, 0.8962], ["H", "4c", 0.2024, 0.8648, 0.2087], ["H", "4c", 0.2133, 0.7777, 0.3477], ["H", "4c", 0.219, 0.6437, 0.4803], ["H", "4c", 0.2234, 0.9728, 0.6995], ["H", "4c", 0.2322, 0.9913, 0.8373], ["H", "4c", 0.2461, 0.1828, 0.9734], ["O", "4c", 0.1344, 0.0277, 0.5662], ["O", "4c", 0.1403, 0.7174, 0.0414], ["O", "4c", 0.1756, 0.1328, 0.9599], ["N", "4c", 0.1298, 0.5949, 0.6011], ["N", "4c", 0.1423, 0.16, 0.0245]], "relaxed_in": "r²SCAN+rVV10", "starting_structure": "a measured one from the Crystallography Open Database"}, "ground_state": {"method": "r²SCAN+rVV10", "program": "dft", "energy_above_hull_meV_per_atom": 154, "band_gap_eV": 4.05, "magnetic_order": "none"}, "notes_on_the_results": {"notes": ["Spin–orbit coupling doesn't change the gap in r²SCAN on this structure, and so is taken not to change HSE06's.", "The remaining notes are on the crystal's structure and ground state.", "Its volume ends 8% smaller than in the measured structure from which it began. The calculation leaves out thermal and zero-point expansion."]}, "run_times": {"this_property": ["HSE06 single point with band energies (78 atoms, 12 k-points, bands at 5 k-points): 44 s on 16 vCPUs (AMD EPYC).", "r²SCAN single point, 2 runs (78 atoms): 12 s (25 k-points) and 54 s (80 k-points) on 16 vCPUs.", "r²SCAN single point with band energies, 2 runs (78 atoms, 25 k-points): 29 s (bands at 39 k-points) and 54 s (bands at 53 k-points) on 16 vCPUs.", "r²SCAN+SOC single point with band energies (78 atoms, 25 k-points, with a search for the band edges over many further k-points): 1.9 min on 16 vCPUs (AMD EPYC).", "Together these used 81 vCPU-minutes.", "Of these, the runs added for a study of the band edges with spin–orbit coupling (methods run: r²SCAN, r²SCAN+SOC) used 69 vCPU-minutes.", "A calculation may also rest on runs that weren't added for it."]}}